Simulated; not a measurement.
{"formula": "Ag2Cu3F10", "space_group": "P1", "property": "electric field gradients and quadrupole couplings", "method": {"name": "r²SCAN+U (U = 3 eV on Cu)", "program": "dft", "known_error": "In our tests on 74 crystals, none a known magnet or with a U, 83 quadrupole couplings lay typically 10% from the measured ones, but small ones can be far off, and in four salts with nearly degenerate d orbitals Fe's Mössbauer splittings were mostly 1.6 to 3 times too large."}, "notes": ["The gradients are for atoms at rest. Vzz is the tensor's principal value of largest size. A coupling is the size of eQVzz/h, for the isotope's tabulated quadrupole moment Q (Stone, IAEA, INDC(NDS)-0833, 2021). A site's number counts its element's sites in the structure's order.", "The gradients are those of the magnetic state, whose order, uneven filling of the orbitals or slight distortion can give a site a gradient or an asymmetry that the structure's symmetry forbids. Where it makes a site's atoms differ, the largest is given. An NQR line leaves out the hyperfine field of that order, which would split it.", "The remaining notes are on the crystal's structure and ground state.", "r²SCAN+U can choose the wrong magnetic order, or give one to a crystal that really has none.", "Where Cu is beyond divalent, the gap and the moments can be false: r²SCAN with a U gave both to LaCuO₃, whose films are paramagnetic metals (Wang et al., arXiv:2504.07369, 2025).", "With a U, an order of the d orbitals can distort a crystal far more than it really does."], "caution": "Some of these results are doubtful; see the notes after them.", "structure": {"cell": {"a": 6.286, "b": 7.979, "c": 8.868, "alpha": 113.79, "beta": 104.98, "gamma": 93.97}, "sites": [["Ag", "1a", 0, 0, 0], ["Ag", "1a", 0.0151, 0.4114, 0.8419], ["Ag", "1a", 0.1758, 0.394, 0.4741], ["Ag", "1a", 0.3525, 0.0404, 0.6291], ["Cu", "1a", 0.3588, 0.8073, 0.2027], ["Cu", "1a", 0.478, 0.7672, 0.8321], ["Cu", "1a", 0.6161, 0.3043, 0.0593], ["Cu", "1a", 0.6773, 0.2475, 0.4037], ["Cu", "1a", 0.7609, 0.7351, 0.5356], ["Cu", "1a", 0.8438, 0.7611, 0.1966], ["F", "1a", 0.0187, 0.3011, 0.2134], ["F", "1a", 0.0674, 0.9666, 0.2345], ["F", "1a", 0.1185, 0.6008, 0.1113], ["F", "1a", 0.2542, 0.8243, 0.6902], ["F", "1a", 0.2664, 0.5055, 0.7484], ["F", "1a", 0.2661, 0.8308, 0.9898], ["F", "1a", 0.2945, 0.2187, 0.8539], ["F", "1a", 0.422, 0.2224, 0.5123], ["F", "1a", 0.4547, 0.8265, 0.4334], ["F", "1a", 0.4829, 0.2772, 0.2221], ["F", "1a", 0.5734, 0.6295, 0.6195], ["F", "1a", 0.6133, 0.569, 0.1644], ["F", "1a", 0.6242, 0.9766, 0.2648], ["F", "1a", 0.6459, 0.0448, 0.976], ["F", "1a", 0.7274, 0.3175, 0.883], ["F", "1a", 0.7285, 0.7102, 0.9588], ["F", "1a", 0.8624, 0.4933, 0.4721], ["F", "1a", 0.877, 0.9679, 0.75], ["F", "1a", 0.897, 0.2214, 0.577], ["F", "1a", 0.9442, 0.8192, 0.434]], "relaxed_in": "r²SCAN+U (U = 3 eV on Cu)", "starting_structure": "a calculated one from the Alexandria database"}, "values": {"sites": {"Ag1": {"Vzz_1e21_V_per_m2": -16.5, "asymmetry": 0.71}, "Ag2": {"Vzz_1e21_V_per_m2": -15.8, "asymmetry": 0.34}, "Ag3": {"Vzz_1e21_V_per_m2": -10.9, "asymmetry": 0.79}, "Ag4": {"Vzz_1e21_V_per_m2": -11.5, "asymmetry": 0.26}, "Cu1": {"Vzz_1e21_V_per_m2": -19.0, "asymmetry": 0.07, "Vzz_axis": "at 83° to its shortest bond (to F)", "isotope": "63Cu", "quadrupole_coupling_size_MHz": 101, "highest_NQR_line_MHz": 50.5}, "Cu2": {"Vzz_1e21_V_per_m2": 25.6, "asymmetry": 0.21, "Vzz_axis": "towards a neighbouring F", "isotope": "63Cu", "quadrupole_coupling_size_MHz": 136, "highest_NQR_line_MHz": 68.6}, "Cu3": {"Vzz_1e21_V_per_m2": -22.9, "asymmetry": 0.09, "Vzz_axis": "at 86° to its shortest bond (to F)", "isotope": "63Cu", "quadrupole_coupling_size_MHz": 122, "highest_NQR_line_MHz": 61.0}, "Cu4": {"Vzz_1e21_V_per_m2": -19.0, "asymmetry": 0.98, "isotope": "63Cu", "quadrupole_coupling_size_MHz": 101, "highest_NQR_line_MHz": 58.2}, "Cu5": {"Vzz_1e21_V_per_m2": 22.2, "asymmetry": 0.54, "Vzz_axis": "towards a neighbouring F", "isotope": "63Cu", "quadrupole_coupling_size_MHz": 118, "highest_NQR_line_MHz": 62.0}, "Cu6": {"Vzz_1e21_V_per_m2": -21.8, "asymmetry": 0.16, "Vzz_axis": "at 88° to its shortest bond (to F)", "isotope": "63Cu", "quadrupole_coupling_size_MHz": 116, "highest_NQR_line_MHz": 58.2}, "F1": {"Vzz_1e21_V_per_m2": 15.3, "asymmetry": 0.25}, "F2": {"Vzz_1e21_V_per_m2": 7.51, "asymmetry": 0.89}, "F3": {"Vzz_1e21_V_per_m2": 9.31, "asymmetry": 0.99}, "F4": {"Vzz_1e21_V_per_m2": -11.1, "asymmetry": 0.99}, "F5": {"Vzz_1e21_V_per_m2": -11.3, "asymmetry": 0.61}, "F6": {"Vzz_1e21_V_per_m2": -10.1, "asymmetry": 0.43}, "F7": {"Vzz_1e21_V_per_m2": 12.8, "asymmetry": 0.57}, "F8": {"Vzz_1e21_V_per_m2": -11.3, "asymmetry": 0.5}, "F9": {"Vzz_1e21_V_per_m2": -10.8, "asymmetry": 0.35}, "F10": {"Vzz_1e21_V_per_m2": -9.96, "asymmetry": 0.96}, "F11": {"Vzz_1e21_V_per_m2": 10.2, "asymmetry": 0.74}, "F12": {"Vzz_1e21_V_per_m2": 9.32, "asymmetry": 0.84}, "F13": {"Vzz_1e21_V_per_m2": -10.7, "asymmetry": 0.82}, "F14": {"Vzz_1e21_V_per_m2": -10.4, "asymmetry": 0.57}, "F15": {"Vzz_1e21_V_per_m2": 14.2, "asymmetry": 0.55}, "F16": {"Vzz_1e21_V_per_m2": 11.2, "asymmetry": 0.44}, "F17": {"Vzz_1e21_V_per_m2": -10.9, "asymmetry": 0.57}, "F18": {"Vzz_1e21_V_per_m2": 16.2, "asymmetry": 0.41}, "F19": {"Vzz_1e21_V_per_m2": 10.9, "asymmetry": 0.69}, "F20": {"Vzz_1e21_V_per_m2": 11.1, "asymmetry": 0.82}}}, "ground_state": {"method": "r²SCAN+U", "program": "dft", "energy_above_hull_meV_per_atom": 87, "magnetic_order": "ferrimagnetic"}, "notes_on_the_results": {"notes": ["Where the asymmetry is near 1, Vzz's sign and axis say little.", "The remaining notes are on the crystal's structure and ground state.", "The crystal's relaxation moved far from the starting structure.", "The crystal's relaxation began in space group C2/m with 30 atoms in the primitive cell, and didn't keep that symmetry.", "The electrons with a U may settle in several states, and this is the lowest that a search found in this cell.", "The crystal has moments on Ag, which has no U, and in our tests on such compounds the gap in r²SCAN+U was typically a third of HSE06's."]}, "run_times": {"this_property": ["r²SCAN+U single point with electric field gradients, 3 runs (30 atoms, 120 k-points, spin-polarised): 2.4 to 3.3 min each on 16 vCPUs (AMD EPYC), summing to 8.9 min.", "r²SCAN+U single point (30 atoms, 120 k-points, spin-polarised): 3.0 min on 16 vCPUs (AMD EPYC).", "Together these used 3.2 vCPU-hours."]}}